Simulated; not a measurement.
{"formula": "C4H6CuN3", "space_group": "I-42d", "property": "band gap under pressure", "method": {"name": "r²SCAN+rVV10, from cells of slightly less and more volume with the shape and atoms relaxed, at 0 K", "program": "dft", "known_error": "In our tests of r²SCAN on nine mostly stiff crystals without moments, the gap's dE/d ln V was on average 1.0 eV from the measured one and its dE/dP 7 meV per GPa, though a soft crystal's error per GPa can be many times that."}, "notes": ["The remaining notes are on the crystal's structure and ground state.", "The gap in r²SCAN+rVV10 is typically 20 to 30% too narrow, by our tests."], "caution": "Some of these results are doubtful; see the notes after them.", "structure": {"cell": {"a": 13.656, "c": 5.236}, "sites": [["Cu", "8d", 0.178, 0.25, 0.125], ["C", "16e", 0.0032, 0.6396, 0.5004], ["C", "16e", 0.0353, 0.7033, 0.2876], ["N", "8d", 0.0258, 0.25, 0.125], ["N", "16e", 0.1288, 0.7201, 0.231], ["H", "16e", 0.0249, 0.0699, 0.8209], ["H", "16e", 0.0566, 0.1733, 0.6428], ["H", "16e", 0.0642, 0.6253, 0.629]], "relaxed_in": "r²SCAN+rVV10", "starting_structure": "a measured one from the Crystallography Open Database"}, "values": {"gap_slope_with_pressure_meV_per_GPa": -109, "gap_slope_with_log_volume_eV": 2.84, "least_direct_gap_slope_with_log_volume_eV": 2.02, "hydrostatic_bulk_modulus_GPa": 26.1}, "ground_state": {"method": "r²SCAN+rVV10", "program": "dft", "energy_above_hull_meV_per_atom": 149, "band_gap_eV": 2.36, "magnetic_order": "none"}, "notes_on_the_results": {"notes": ["With 2% less and more volume (steps of 0.02 in ln V), and the shape and atoms relaxed, the pressure changes by +0.58 and −0.47 GPa, which is a bulk modulus of 26.1 GPa. Each 1% of volume changes a by 0.07% and c by 0.85%.", "The r²SCAN+rVV10 gap changes by −57 meV when squeezed and by +56 meV when stretched, so dE/d ln V is 2.84 eV and dE/dP is −108.6 meV per GPa.", "The least direct gap changes by −40 meV when squeezed and by +40 meV when stretched, so its dE/d ln V is 2.02 eV and its dE/dP is −77.3 meV per GPa.", "Its elastic constants didn't settle whether the structure is mechanically stable, and these results are for it with its symmetry kept.", "The remaining notes are on the crystal's structure and ground state.", "Its volume ends 6% smaller than in the measured structure from which it began."]}, "run_times": {"this_property": ["r²SCAN+rVV10 relaxation in a fixed cell, 7 runs (56 atoms, 81 k-points): from 19 s (1 step) to 69 s (9 steps) on 16 vCPUs (AMD EPYC), summing to 4.5 min.", "r²SCAN+rVV10 single point with band energies, 3 runs (56 atoms, 24 k-points, bands at 19 k-points): 11 to 16 s each on 16 vCPUs (AMD EPYC), summing to 42 s.", "Together these used 84 vCPU-minutes."]}}